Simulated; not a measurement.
{"material": "Sr₀.₅Pb₀.₅Zr₀.₂₅Ge₀.₇₅O₃/CaZr₀.₅Sn₀.₅O₃ on SrTiO₃(001)", "family": "junctions of perovskite oxides", "design": {"substrate": "SrTiO3", "face": "001", "first": "Sr0.5Pb0.5Zr0.25Ge0.75O3", "second": "CaZr0.5Sn0.5O3"}, "junction": "Sr₀.₅Pb₀.₅Zr₀.₂₅Ge₀.₇₅O₃/CaZr₀.₅Sn₀.₅O₃ on SrTiO₃(001)", "structure": "perovskite", "substrate": "SrTiO₃", "face": "(001)", "method": {"program": "dft", "version": "0.2.0 for most permittivities and relaxations of superlattices", "settings": "PAW at 520 eV. Each layer is relaxed in r²SCAN as a strained bulk crystal. Its band edges are those of a dielectric-dependent hybrid, which is PBE0 with its share of exact exchange set once to the inverse of the layer's electronic permittivity in r²SCAN. r²SCAN adds the shifts from a finer k-mesh and from spin–orbit coupling. The potentials at the atoms of an r²SCAN superlattice line up the two layers, whose middles are held while the interfaces relax, and the barriers are the mean of its two interfaces'."}, "check_against_measurements": {"summary": "The barrier for holes was compared with five measured junctions (Schafranek et al., 2011; Treske et al., 2015; Baniecki et al., 2017; Kim et al., 2019; Hoffmann et al., 2026), which are too few for a verdict. Two of the five are photoemission values that their authors think 0.3 and 0.4 eV too small, and two more junctions were left out since laboratories disagree. Its mean error was 0.58 eV in a value, more than the measured values' mean size of 0.34 eV, and 0.43 eV in a change between two junctions, which beats predicting no change (0.73 eV) only through one of the five. Two barriers calculated as 1.1 eV were measured as 0.16 and 0.30 eV, and one calculated as −0.54 eV as 0.15 eV. HSE06, which hadn't been chosen beforehand, did better on the same five, with 0.37 eV in a value and 0.16 eV in a change. The barrier for electrons did worse than predicting no change, with a mean error of 1.2 eV on six junctions, whose values were derived from valence offsets and gaps, or from tunnelling fits that their authors call underestimates (Kim et al., 2017 and 2019; Cho et al., 2021). Alloys and the gaps are unchecked.", "properties": {"barrier for holes": {"bar": "missed, with too few cases, an error in a change of 0.43 eV, against a bar of 0.35 and 0.73 for predicting no change, and an error in a value of 0.58 eV, against a bar of 0.17", "least_change_taken_as_resolved": "0.75 eV"}}, "failed": {"barrier for electrons": "an error in a change of 0.83 eV, against a bar of 0.13 and 0.27 for predicting no change"}}, "warnings": "An alloy is one small ordered cell, the interfaces are undoped, and the atoms don't vibrate. Whether a layer could be grown, or would relax its strain, separate or take another structure, is untested. Each bulk layer keeps a centre of inversion, so a ferroelectric is calculated unpolarised. The superlattice's free planes can polarise. In five junctions with a titanate, barring their moves in the plane changed the r²SCAN line-up by up to 0.05 eV. Relaxed in the DFT code's r²SCAN, eleven alloys' lattice constants lay from 0.1% below to 0.8% above the interpolated ones, so an alloy's strains can be out by that much. Two B cations in equal amounts are in rock-salt order, whose gap may be far from a random alloy's. The layers share an AO plane at one interface and a BO₂ plane at the other, and the barriers are the mean of the two. Those planes leave no charge even where the cations' valences differ, so any electron gas is left out.", "definitions": "The barrier for electrons is the second layer's conduction edge less the first's, and that for holes is the first's valence edge less the second's. Of the four methods, the last is the result, and the only one that the check against measurements speaks of. The substrate only sets the lattice in the plane. Strain is positive under tension, against a lattice that in an alloy is interpolated linearly between calculated ones.", "barriers_from_the_first_layer_into_the_second_eV": {"r²SCAN": {"electrons": 1.558, "holes": 0.841}, "HSE06": {"electrons": 1.608, "holes": 1.085}, "dielectric-dependent hybrid": {"electrons": 1.797, "holes": 1.334}, "that hybrid with spin–orbit coupling": {"electrons": 1.81, "holes": 1.339}}, "calculated_alignment": "straddling (type I)", "layers": [{"material": "Sr₀.₅Pb₀.₅Zr₀.₂₅Ge₀.₇₅O₃", "is_an_ordered_model_of_an_alloy": true, "strains_along_the_cell_vectors_in_the_plane_percent": [0.24, 0.24], "principal_strains_in_the_plane_percent": [0.24, 0.24], "strain_along_the_growth_percent": 0.35, "mean_bonds_A": {"Zr–O": 2.063, "Ge–O": 1.918}, "mean_B_O_B_angles_degrees": {"in the plane": 177.4, "across the plane": 176.4}, "electronic_permittivity_r2scan": 4.9, "share_of_exact_exchange": 0.204, "orbitals_of_the_edges_r2scan": {"valence": {"O 2p": 0.693, "Ge 4p": 0.014, "Pb 6s": 0.286}, "conduction": {"O 2s": 0.148, "O 2p": 0.24, "Zr 5s": 0.028, "Zr 4d": 0.015, "Ge 4s": 0.55, "Pb 6s": 0.007}}, "gap_eV": {"r²SCAN": 2.642, "HSE06": 3.43, "dielectric-dependent hybrid": 3.752, "that hybrid with spin–orbit coupling": 3.723}, "structure_before_relaxing_A": {"symbols": ["O", "O", "O", "O", "O", "O", "O", "O", "O", "O", "O", "O", "Zr", "Ge", "Ge", "Ge", "Sr", "Pb", "Sr", "Pb"], "cell": [[5.524, 0.0, 0.0], [0.0, 5.524, 0.0], [0.0, 0.0, 7.781991]], "positions": [[1.2429, 1.5191, -0.194568], [4.0049, 1.2429, 0.194568], [1.5191, 4.2811, -0.194568], [4.2811, 4.0049, 0.194568], [0.276174, 0.0, 1.945498], [2.485826, 2.762, 1.945498], [1.2429, 1.5191, 4.085563], [4.0049, 1.2429, 3.696427], [1.5191, 4.2811, 4.085563], [4.2811, 4.0049, 3.696427], [-0.276174, 0.0, 5.836493], [3.038174, 2.762, 5.836493], [0.0, 0.0, 0.0], [2.762, 2.762, 0.0], [0.0, 0.0, 3.890995], [2.762, 2.762, 3.890995], [2.762, 0.0, 1.945498], [0.0, 2.762, 1.945498], [2.762, 0.0, 5.836493], [0.0, 2.762, 5.836493]]}, "structure_after_relaxing_A": {"symbols": ["O", "O", "O", "O", "O", "O", "O", "O", "O", "O", "O", "O", "Zr", "Ge", "Ge", "Ge", "Sr", "Pb", "Sr", "Pb"], "cell": [[5.524, 0.0, 0.0], [0.0, 5.524, 0.0], [-0.004652, -0.000405, 7.820512]], "positions": [[1.471672, 1.430487, 7.785742], [4.045036, 1.428282, 0.034496], [1.474313, 4.095313, 7.786016], [4.047676, 4.093108, 0.03477], [0.048298, -8.9e-05, 2.077073], [2.686403, 2.761689, 2.028691], [1.387353, 1.371559, 3.949727], [4.133567, 1.373095, 3.871041], [1.385781, 4.1505, 3.949471], [4.131996, 4.152036, 3.870785], [5.471051, -0.000316, 5.74344], [2.832946, 2.761906, 5.791821], [0.0, 0.0, 0.0], [2.762, 2.762, 0.0], [-0.002326, -0.000202, 3.910256], [2.759674, 2.761798, 3.910256], [2.762454, 2.4e-05, 2.019881], [0.026624, 2.762183, 2.071292], [2.756895, -0.000429, 5.800631], [-0.031276, 2.761412, 5.74922]]}}, {"material": "CaZr₀.₅Sn₀.₅O₃", "is_an_ordered_model_of_an_alloy": true, "strains_along_the_cell_vectors_in_the_plane_percent": [-1.92, -1.92], "principal_strains_in_the_plane_percent": [-1.92, -1.92], "strain_along_the_growth_percent": 1.35, "mean_bonds_A": {"Zr–O": 2.079, "Sn–O": 2.05}, "mean_B_O_B_angles_degrees": {"in the plane": 145.4, "across the plane": 147.6}, "electronic_permittivity_r2scan": 4.01, "share_of_exact_exchange": 0.25, "orbitals_of_the_edges_r2scan": {"valence": {"O 2p": 0.991}, "conduction": {"O 2s": 0.081, "O 2p": 0.112, "Zr 5s": 0.016, "Zr 4d": 0.525, "Sn 5s": 0.265}}, "gap_eV": {"r²SCAN": 5.041, "HSE06": 6.123, "dielectric-dependent hybrid": 6.883, "that hybrid with spin–orbit coupling": 6.872}, "structure_before_relaxing_A": {"symbols": ["O", "O", "O", "O", "O", "O", "O", "O", "O", "O", "O", "O", "Zr", "Sn", "Sn", "Zr", "Ca", "Ca", "Ca", "Ca"], "cell": [[5.524, 0.0, 0.0], [0.0, 5.524, 0.0], [0.0, 0.0, 8.058072]], "positions": [[1.2429, 1.5191, -0.201448], [4.0049, 1.2429, 0.201448], [1.5191, 4.2811, -0.201448], [4.2811, 4.0049, 0.201448], [0.276205, 0.0, 2.014518], [2.485795, 2.762, 2.014518], [1.2429, 1.5191, 4.230484], [4.0049, 1.2429, 3.827588], [1.5191, 4.2811, 4.230484], [4.2811, 4.0049, 3.827588], [-0.276205, 0.0, 6.043554], [3.038205, 2.762, 6.043554], [0.0, 0.0, 0.0], [2.762, 2.762, 0.0], [0.0, 0.0, 4.029036], [2.762, 2.762, 4.029036], [2.762, 0.0, 2.014518], [0.0, 2.762, 2.014518], [2.762, 0.0, 6.043554], [0.0, 2.762, 6.043554]]}, "structure_after_relaxing_A": {"symbols": ["O", "O", "O", "O", "O", "O", "O", "O", "O", "O", "O", "O", "Zr", "Sn", "Sn", "Zr", "Ca", "Ca", "Ca", "Ca"], "cell": [[5.524, 0.0, 0.0], [0.0, 5.524, 0.0], [-0.03011, 0.0, 8.072142]], "positions": [[1.065756, 1.685835, 7.624972], [3.822213, 1.091054, 0.425519], [1.671677, 4.432946, 7.646623], [4.428134, 3.838165, 0.447171], [0.545587, 0.194277, 2.029581], [2.201358, 2.956277, 2.00649], [1.045158, 1.670946, 4.46159], [3.842811, 1.076165, 3.5889], [1.65108, 4.447835, 4.483242], [4.448732, 3.853054, 3.610552], [4.948304, -0.194277, 6.042561], [3.292532, 2.567723, 6.065652], [0.0, 0.0, -0.0], [2.762, 2.762, 0.0], [-0.015055, 0.0, 4.036071], [2.746945, 2.762, 4.036071], [2.815685, -0.26206, 2.000874], [-0.068739, 2.49994, 2.035197], [2.678206, 0.26206, 6.071268], [0.03863, 3.02406, 6.036945]]}}], "superlattice": {"thicknesses_A": {"CaZr₀.₅Sn₀.₅O₃": 22.2, "Sr₀.₅Pb₀.₅Zr₀.₂₅Ge₀.₇₅O₃": 25.4}, "atoms_held": [1, 3, 6, 8, 11, 14, 17, 20, 23, 26, 29, 31, 34, 36, 39, 42, 45, 48, 51, 53, 56, 59, 63, 66, 70, 73, 76, 79, 82, 85, 89, 92, 95, 98, 102, 105, 108, 111, 115, 118], "structure_before_relaxing_A": {"symbols": ["O", "O", "O", "O", "O", "O", "O", "O", "O", "O", "O", "O", "O", "O", "O", "O", "O", "O", "O", "O", "O", "O", "O", "O", "O", "O", "O", "O", "O", "O", "O", "O", "O", "Zr", "Zr", "Zr", "Sn", "Sn", "Sn", "Sn", "Sn", "Zr", "Zr", "Zr", "Ca", "Ca", "Ca", "Ca", "Ca", "Ca", "Ca", "Ca", "Ca", "Ca", "Ca", "O", "O", "O", "O", "O", "O", "O", "O", "O", "O", "O", "O", "O", "O", "O", "O", "O", "O", "O", "O", "O", "O", "O", "O", "O", "O", "O", "O", "O", "O", "O", "O", "O", "O", "O", "O", "O", "O", "O", "Zr", "Zr", "Zr", "Ge", "Ge", "Ge", "Ge", "Ge", "Ge", "Ge", "Ge", "Ge", "Ge", "Sr", "Sr", "Sr", "Pb", "Pb", "Pb", "Sr", "Sr", "Sr", "Sr", "Pb", "Pb", "Pb"], "cell": [[5.524, 0.0, 0.0], [0.0, 5.524, 0.0], [-0.097922, -0.001316, 47.615054]], "positions": [[0.997944, 1.684519, 47.167884], [1.065756, 1.685835, 7.624972], [1.035646, 1.685835, 15.697114], [3.792103, 1.091054, 8.497661], [3.761993, 1.091054, 16.569803], [1.603865, 4.43163, 47.189535], [1.671677, 4.432946, 7.646623], [1.641567, 4.432946, 15.718765], [4.398024, 3.838165, 8.519313], [4.367914, 3.838165, 16.591455], [0.545587, 0.194277, 2.029581], [0.515477, 0.194277, 10.101723], [0.485367, 0.194277, 18.173865], [2.201358, 2.956277, 2.00649], [2.171248, 2.956277, 10.078632], [2.141138, 2.956277, 18.150774], [1.045158, 1.670946, 4.46159], [1.015048, 1.670946, 12.533732], [0.984938, 1.670946, 20.605874], [3.842811, 1.076165, 3.5889], [3.812701, 1.076165, 11.661042], [3.782591, 1.076165, 19.733184], [1.65108, 4.447835, 4.483242], [1.62097, 4.447835, 12.555384], [1.59086, 4.447835, 20.627526], [4.448732, 3.853054, 3.610552], [4.418622, 3.853054, 11.682694], [4.388512, 3.853054, 19.754836], [4.948304, 5.329723, 6.042561], [4.918194, 5.329723, 14.114703], [3.292532, 2.567723, 6.065652], [3.262422, 2.567723, 14.137794], [3.232312, 2.567723, 22.209936], [-0.0, 0.0, -0.0], [5.49389, 0.0, 8.072142], [5.46378, 0.0, 16.144284], [2.73189, 2.762, 8.072142], [2.70178, 2.762, 16.144284], [5.508945, 0.0, 4.036071], [5.478835, 0.0, 12.108213], [5.448725, 0.0, 20.180355], [2.746945, 2.762, 4.036071], [2.716835, 2.762, 12.108213], [2.686725, 2.762, 20.180355], [2.815685, 5.26194, 2.000874], [2.785575, 5.26194, 10.073016], [2.755465, 5.26194, 18.145158], [5.455261, 2.49994, 2.035197], [5.425151, 2.49994, 10.107339], [5.395041, 2.49994, 18.179481], [2.678206, 0.26206, 6.071268], [2.648096, 0.26206, 14.14341], [0.03863, 3.02406, 6.036945], [0.00852, 3.02406, 14.109087], [-0.02159, 3.02406, 22.181229], [1.392358, 1.430791, 24.118748], [1.387706, 1.430386, 31.93926], [1.383054, 1.429981, 39.759772], [3.96107, 1.428181, 24.188014], [3.956418, 1.427776, 32.008526], [3.951766, 1.427371, 39.829038], [4.045036, 1.428282, 0.034496], [1.394999, 4.095617, 24.119022], [1.390347, 4.095212, 31.939534], [1.385695, 4.094807, 39.760046], [3.96371, 4.093007, 24.188288], [3.959058, 4.092602, 32.0088], [3.954406, 4.092197, 39.829312], [4.047676, 4.093108, 0.03477], [-0.035668, -0.00019, 26.230591], [-0.04032, -0.000595, 34.051103], [-0.044972, -0.001, 41.871615], [2.602437, 2.761588, 26.182209], [2.597785, 2.761183, 34.002721], [2.593133, 2.760778, 41.823233], [1.303387, 1.371458, 28.103245], [1.298735, 1.371053, 35.923757], [1.294083, 1.370648, 43.744269], [4.049601, 1.372994, 28.024559], [4.044949, 1.372589, 35.845071], [4.040297, 1.372184, 43.665583], [1.301815, 4.150399, 28.102989], [1.297163, 4.149994, 35.923501], [1.292511, 4.149589, 43.744013], [4.04803, 4.151935, 28.024303], [4.043378, 4.15153, 35.844815], [4.038726, 4.151125, 43.665327], [5.391737, -1.2e-05, 22.076446], [5.387085, -0.000417, 29.896958], [5.382433, -0.000822, 37.71747], [5.377781, -0.001227, 45.537982], [2.74898, 2.761805, 29.945339], [2.744328, 2.7614, 37.765851], [2.739676, 2.760995, 45.586363], [5.440034, -0.000101, 24.153518], [5.435382, -0.000506, 31.97403], [5.43073, -0.000911, 39.794542], [2.678034, 2.761899, 24.153518], [2.673382, 2.761494, 31.97403], [2.66873, 2.761089, 39.794542], [2.762, 2.762, -0.0], [5.437708, -0.000303, 28.063774], [5.433056, -0.000708, 35.884286], [5.428404, -0.001113, 43.704798], [2.675708, 2.761697, 28.063774], [2.671056, 2.761292, 35.884286], [2.666404, 2.760887, 43.704798], [2.678488, -7.7e-05, 26.173399], [2.673836, -0.000482, 33.993911], [2.669184, -0.000887, 41.814423], [5.466658, 2.762082, 26.22481], [-0.061994, 2.761677, 34.045322], [-0.066646, 2.761272, 41.865834], [2.677581, -0.000125, 22.133637], [2.672929, -0.00053, 29.954149], [2.668277, -0.000935, 37.774661], [2.663625, 5.52266, 45.595173], [5.408758, 2.761311, 29.902738], [5.404106, 2.760906, 37.72325], [5.399454, 2.760501, 45.543762]]}, "structure_after_relaxing_A": {"symbols": ["O", "O", "O", "O", "O", "O", "O", "O", "O", "O", "O", "O", "O", "O", "O", "O", "O", "O", "O", "O", "O", "O", "O", "O", "O", "O", "O", "O", "O", "O", "O", "O", "O", "Zr", "Zr", "Zr", "Sn", "Sn", "Sn", "Sn", "Sn", "Zr", "Zr", "Zr", "Ca", "Ca", "Ca", "Ca", "Ca", "Ca", "Ca", "Ca", "Ca", "Ca", "Ca", "O", "O", "O", "O", "O", "O", "O", "O", "O", "O", "O", "O", "O", "O", "O", "O", "O", "O", "O", "O", "O", "O", "O", "O", "O", "O", "O", "O", "O", "O", "O", "O", "O", "O", "O", "O", "O", "O", "O", "Zr", "Zr", "Zr", "Ge", "Ge", "Ge", "Ge", "Ge", "Ge", "Ge", "Ge", "Ge", "Ge", "Sr", "Sr", "Sr", "Pb", "Pb", "Pb", "Sr", "Sr", "Sr", "Sr", "Pb", "Pb", "Pb"], "cell": [[5.524, 0.0, 0.0], [0.0, 5.524, 0.0], [-0.097922, -0.001316, 47.615054]], "positions": [[1.184326, 1.615623, 47.455919], [1.065756, 1.685835, 7.624972], [1.038521, 1.682654, 15.670007], [3.792103, 1.091054, 8.497661], [3.751072, 1.08573, 16.563254], [1.545201, 4.274949, 47.463298], [1.671677, 4.432946, 7.646623], [1.634945, 4.42955, 15.719593], [4.398024, 3.838165, 8.519313], [4.366417, 3.841183, 16.591596], [0.450649, 0.152553, 2.04036], [0.515477, 0.194277, 10.101723], [0.470441, 0.237923, 18.141974], [2.313222, 2.885796, 1.95953], [2.171248, 2.956277, 10.078632], [2.149438, 2.923907, 18.132025], [1.042391, 1.658136, 4.431737], [1.015048, 1.670946, 12.533732], [0.922525, 1.743963, 20.592247], [3.797129, 1.020301, 3.598248], [3.812701, 1.076165, 11.661042], [3.776002, 1.081446, 19.799617], [1.645698, 4.432659, 4.443849], [1.62097, 4.447835, 12.555384], [1.647919, 4.513966, 20.389897], [4.486548, 3.800808, 3.611525], [4.418622, 3.853054, 11.682694], [4.373978, 3.873281, 19.777369], [4.943465, 5.320561, 6.043403], [4.918194, 5.329723, 14.114703], [3.288355, 2.563661, 6.055631], [3.262422, 2.567723, 14.137794], [3.060572, 2.778996, 22.253388], [0.021815, -0.032768, 0.042351], [5.49389, 0.0, 8.072142], [5.456478, 0.011058, 16.129031], [2.73189, 2.762, 8.072142], [2.701349, 2.760414, 16.13618], [5.482262, -0.009908, 4.049698], [5.478835, 0.0, 12.108213], [5.474659, 0.012879, 20.123531], [2.761764, 2.754665, 4.020215], [2.716835, 2.762, 12.108213], [2.654641, 2.763705, 20.162547], [2.769792, 5.317878, 1.911021], [2.785575, 5.26194, 10.073016], [2.744078, 5.257257, 18.161459], [5.481055, 2.542427, 1.941403], [5.425151, 2.49994, 10.107339], [5.391012, 2.531747, 18.187311], [2.667459, 0.255237, 6.050066], [2.648096, 0.26206, 14.14341], [0.042522, 3.011549, 6.020464], [0.00852, 3.02406, 14.109087], [-0.086086, 2.93339, 22.315209], [1.264197, 1.587731, 23.93354], [1.387706, 1.430386, 31.93926], [1.389301, 1.432943, 39.752164], [3.86996, 1.337832, 24.318888], [3.956418, 1.427776, 32.008526], [3.958631, 1.44565, 39.856006], [3.891962, 1.294798, 0.28685], [1.483099, 4.191777, 24.035698], [1.390347, 4.095212, 31.939534], [1.377009, 4.096694, 39.744172], [4.093872, 3.998711, 24.373299], [3.959058, 4.092602, 32.0088], [3.943329, 4.11172, 39.848847], [4.206354, 3.930563, 0.329468], [0.072709, 0.006483, 26.260057], [-0.04032, -0.000595, 34.051103], [0.016024, 0.023786, 41.884714], [2.50566, 2.74234, 26.197234], [2.597785, 2.761183, 34.002721], [2.5295, 2.782683, 41.84204], [1.324425, 1.349795, 28.193748], [1.298735, 1.371053, 35.923757], [1.288884, 1.402872, 43.823139], [4.057356, 1.371829, 28.005442], [4.044949, 1.372589, 35.845071], [4.046345, 1.40458, 43.603963], [1.299842, 4.136836, 28.170197], [1.297163, 4.149994, 35.923501], [1.290441, 4.182027, 43.821614], [4.046464, 4.150663, 27.984158], [4.043378, 4.15153, 35.844815], [4.01853, 4.199115, 43.611076], [5.156683, -0.179666, 22.164985], [5.344182, -0.01385, 29.907153], [5.382433, -0.000822, 37.71747], [5.258117, 0.046363, 45.566428], [2.795837, 2.768481, 29.956521], [2.744328, 2.7614, 37.765851], [2.856354, 2.766596, 45.617582], [5.436053, 0.035588, 24.186381], [5.435382, -0.000506, 31.97403], [5.432755, 0.005885, 39.803318], [2.710179, 2.785237, 24.145502], [2.673382, 2.761494, 31.97403], [2.665609, 2.771639, 39.80428], [2.717875, 2.758603, 0.100825], [5.457383, 0.004022, 28.083724], [5.433056, -0.000708, 35.884286], [5.413362, 0.00775, 43.723401], [2.655075, 2.747835, 28.078543], [2.671056, 2.761292, 35.884286], [2.698466, 2.791156, 43.7302], [2.692637, -0.025666, 26.22951], [2.673836, -0.000482, 33.993911], [2.66372, 0.01916, 41.818581], [5.431498, 2.784063, 26.26259], [-0.061994, 2.761677, 34.045322], [-0.047594, 2.763075, 41.87522], [2.672194, 0.1185, 22.25725], [2.683647, -0.010213, 29.975213], [2.668277, -0.000935, 37.774661], [2.659406, 5.578061, 45.578555], [5.393935, 2.763012, 29.926923], [5.404106, 2.760906, 37.72325], [5.459602, 2.744914, 45.553049]]}}, "run_times": ["r²SCAN relaxation of a strained layer in the DFT code, 4 runs (20 atoms): 28 to 128 s each on 16 vCPUs (AMD EPYC, Intel Xeon).", "r²SCAN bands and permittivity of a strained layer in the DFT code, 2 runs (20 atoms): 80 to 174 s each on 16 vCPUs (AMD EPYC, Intel Xeon).", "r²SCAN, HSE06, dielectric-dependent hybrid and spin–orbit levels of a strained layer in the DFT code, 2 runs (20 atoms): 130 to 205 s each on 16 vCPUs (AMD EPYC, Intel Xeon).", "r²SCAN relaxation of the superlattice (120 atoms): 311 s on 16 vCPUs (Intel Xeon)."]}